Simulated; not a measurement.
{"formula": "Ag2Ga2SeS3", "space_group": "C2", "property": "infrared spectrum", "method": {"name": "r²SCAN, from the harmonic vibrations at Γ and the Born charges", "program": "dft", "known_error": "In our tests of r²SCAN on 200 measured infrared and Raman lines of 41 crystals, half of the frequencies were within 1.6% and nine in ten within 7%, soft ones worst, but no intensity was compared with a measurement."}, "notes": ["By symmetry, the optical modes are 10A + 11B, seen in both Raman and infrared spectra.", "The lines are at their harmonic, transverse frequencies. Stability away from Γ wasn't calculated. Only some are described one by one, mostly the strongest. Intensities are areas, averaged over directions and for a mole of the formula as it's written. A relative one has the largest as 100. Brackets give the direction of the field that is absorbed. Only the main shares of the kinetic energy are given. A line with no motion named may still stretch bonds.", "The remaining notes are on the crystal's structure and ground state.", "r²SCAN puts Cu's and Ag's filled d levels too high, so such a compound's gap is typically 0.6 to 1.1 eV too narrow, and can close."], "caution": "Some of these results are doubtful; see the notes after them.", "structure": {"cell": {"a": 11.988, "b": 5.764, "c": 5.876, "beta": 118.56}, "sites": [["Ag", "4c", 0.1349, 0, 0.871], ["Ga", "4c", 0.1261, 0.4826, 0.3805], ["Se", "2a", 0, 0.7102, 0], ["S", "2b", 0, 0.2735, 0.5], ["S", "4c", 0.2489, 0.2325, 0.2919]], "relaxed_in": "r²SCAN", "starting_structure": "a calculated one from the Materials Project"}, "values": {"infrared_active_lines": 21, "strongest_line_cm-1": 314, "its_intensity_km_per_mol": 381, "total_intensity_km_per_mol": 2042, "highest_polar_longitudinal_frequency_cm-1": 381, "lines": [{"frequency_cm-1": 26, "symmetry": "B (⊥ b)", "relative_intensity": 0, "raman_active": true, "kinetic_energy": "Ag 77%"}, {"frequency_cm-1": 211, "symmetry": "B (⊥ b)", "relative_intensity": 68, "raman_active": true, "kinetic_energy": "S 78%"}, {"frequency_cm-1": 215, "symmetry": "A (∥ b)", "relative_intensity": 20, "raman_active": true, "kinetic_energy": "S 84%"}, {"frequency_cm-1": 244, "symmetry": "B (⊥ b)", "relative_intensity": 35, "raman_active": true, "kinetic_energy": "Se 60%, Ga 31%", "motion": "stretches Ga–Se"}, {"frequency_cm-1": 296, "symmetry": "A (∥ b)", "relative_intensity": 44, "raman_active": true, "kinetic_energy": "S 77%, Ga 21%", "motion": "stretches Ga–S"}, {"frequency_cm-1": 314, "symmetry": "B (⊥ b)", "relative_intensity": 100, "raman_active": true, "kinetic_energy": "S 64%, Ga 35%", "motion": "stretches Ga–S"}, {"frequency_cm-1": 320, "symmetry": "A (∥ b)", "relative_intensity": 43, "raman_active": true, "kinetic_energy": "S 74%, Ga 25%", "motion": "stretches Ga–S"}, {"frequency_cm-1": 349, "symmetry": "A (∥ b)", "relative_intensity": 60, "raman_active": true, "kinetic_energy": "S 82%, Ga 18%", "motion": "stretches Ga–S"}, {"frequency_cm-1": 350, "symmetry": "B (⊥ b)", "relative_intensity": 84, "raman_active": true, "kinetic_energy": "S 88%", "motion": "stretches Ga–S"}, {"frequency_cm-1": 353, "symmetry": "B (⊥ b)", "relative_intensity": 40, "raman_active": true, "kinetic_energy": "S 88%", "motion": "stretches Ga–S"}], "all_absorbing_lines_cm-1": [26, 37, 56, 62, 92, 92, 139, 150, 156, 182, 211, 215, 229, 235, 244, 296, 314, 320, 349, 350, 353], "their_relative_intensities": [0, 0, 0, 0, 1, 2, 6, 16, 3, 0, 68, 20, 9, 6, 35, 44, 100, 43, 60, 84, 40]}, "ground_state": {"method": "r²SCAN", "program": "dft", "energy_above_hull_meV_per_atom": 3, "magnetic_order": "none"}, "notes_on_the_results": {"notes": ["The second strongest line, at 350 cm⁻¹, is 84% as strong as the strongest, so a small error could make them change places.", "The Born charges, as means over directions and each element's atoms, are 1.09 for Ag, 2.76 for Ga, −1.71 for Se and −2.00 for S."]}, "run_times": {"this_property": ["r²SCAN DFPT Γ-point phonons, permittivity and Born charges with their ground state (8 atoms, 128 k-points, 480-point k-mesh for the field's response in a reduced basis): 7.3 min on 16 vCPUs (AMD EPYC)."]}}